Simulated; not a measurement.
{"formula": "MnAl2", "space_group": "Fd-3m", "property": "relaxed structure and formation energy", "method": {"name": "r²SCAN", "program": "dft", "known_error": "On magnetic metals in our tests, it missed measured formation enthalpies by 0.08 eV per atom and volumes by 2% on average. Its competing phases and elements may have used any of our builds. Put on one zero, their energies agreed within 0.13 meV per atom in nine of ten, but about one magnetic run in fifty ended in another state."}, "notes": ["A learned potential took the relaxation's first steps, and DFT finished it. No distortion of lower symmetry was looked for, except any that an order of spins or orbitals brings, so the crystal may be unstable against one.", "The hull is built from a list of measured and predicted phases of these elements, in the same method. Most of those were relaxed by a learned potential and then loosely by DFT, which in a few left the potential's cell as it was.", "In our tests the cohesive energies of 22 transition metals missed by 0.4 eV per atom on average, and a compound carries its elements' errors in proportion.", "The states at the Fermi level are averaged over about 0.1 eV.", "A label such as Al1 counts that element's sites, in the structure's order.", "The formation energy is relative to antiferromagnetic δ-Mn (lower in r²SCAN than its usual form) and fcc Al.", "r²SCAN can give a metal moments that are too large, or that the real one lacks, and can choose the wrong order."], "caution": "Some of these results are doubtful; see the notes after them.", "structure": {"origin_choice": 2, "cell": {"a": 11.228}, "sites": [["Mn", "32e", 0.2148, 0.2148, 0.2148], ["Al", "16c", 0, 0, 0], ["Al", "48f", 0.4285, 0.125, 0.125]], "relaxed_in": "r²SCAN", "before_relaxation": {"source": "a calculated one from the Alexandria database", "space_group": "Fd-3m", "origin_choice": 2, "cell": {"a": 11.157}, "sites": [["Mn", "32e", 0.2148, 0.2148, 0.2148], ["Al", "16c", 0, 0, 0], ["Al", "48f", 0.43, 0.125, 0.125]]}}, "values": {"formation_energy_eV_per_atom": -0.19, "energy_above_hull_meV_per_atom": 73, "cohesive_energy_eV_per_atom": 3.66, "band_gap_eV": 0.0, "states_at_fermi_level_per_eV_per_atom": 0.43, "unenhanced_sommerfeld_coefficient_mJ_per_K2_per_mol_of_atoms": 1.01, "density_g_per_cm3": 4.09, "volume_Å3_per_atom": 14.75, "magnetic_order": "antiferromagnetic", "kind_of_order_is_decided_in_this_method": true, "net_moment_μB_per_formula_unit": 0.0, "dimensions_of_bonding": 3, "is_polar": false, "nearest_neighbours_Å": {"Mn–Al": 2.48}, "neighbours": {"Mn": "9 Al (3 at 2.48, 3 at 2.58 and 3 at 2.79 Å) and 3 Mn at 2.85 Å [icosahedron]", "Al1": "6 Mn at 2.48 Å and 6 Al at 2.82 Å [icosahedron]", "Al2": "4 Mn (2 at 2.58 and 2 at 2.79 Å) and 10 Al (2 at 2.82, 4 at 2.93 and 4 at 3.12 Å)"}, "lowest_mixture_of_other_formulas": [{"formula": "Mn3Al5", "space_group": "I4/mmm", "share_of_atoms": 0.711, "formation_energy_eV_per_atom": -0.283, "structure_is_from": "Alexandria"}, {"formula": "Mn3Al10", "space_group": "P6_3/mmc", "share_of_atoms": 0.289, "formation_energy_eV_per_atom": -0.214, "structure_is_from": "the Materials Project"}], "energy_above_that_mixture_meV_per_atom": 73}, "notes_on_the_results": {"notes": ["Another structure of this formula, one from Alexandria in space group I4/mmm, lies 25 meV per atom below the crystal. That structure has a formation energy of −0.215 eV per atom and 14.1 Å³ per atom, and is listed with 3 atoms in its primitive cell. On its own mesh of k-points, that structure's gap is zero in r²SCAN.", "In its magnetic order, a distortion strains the crystal by up to 1.8% and shifts atoms by up to 0.07 Å, which is averaged out in the structure that is given."]}, "run_times": {"relaxation_and_ground_state": ["The learned potential PET-OMat, first guess at the structure, which DFT may not use (24 atoms): 8 s on 4 vCPUs (AMD EPYC).", "r²SCAN single point, 6 runs (24 atoms): from 14 s (5×5×5 k-mesh, light settings) to 35 s (5×5×5 k-mesh, spin-polarised, light settings) on 4 vCPUs (Intel Xeon), summing to 2.5 min.", "r²SCAN single point, 19 runs (spin-polarised): from 5 s (24 atoms, 5×5×5 k-mesh, light settings) to 79 s (96 atoms, 32 k-points, light settings) on 16 vCPUs, summing to 7.3 min.", "r²SCAN relaxation, 3 runs (spin-polarised, 6 steps): from 18 s (24 atoms, 5×5×5 k-mesh) to 40 s (48 atoms, 64 k-points) on 16 vCPUs, summing to 96 s.", "r²SCAN single point with band energies (48 atoms, 256 k-points, bands at 94 k-points, spin-polarised): 4.1 min on 16 vCPUs (Intel Xeon).", "Together these used 3.6 vCPU-hours."]}}